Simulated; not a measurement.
{"formula": "Sn0.758Zr0.242Se2", "space_group": "P-3m1", "property": "random alloy", "of": {"alloy": "Sn1-xZrxSe2", "x": 0.242}, "method": {"name": "r²SCAN+rVV10 on a special quasirandom cell of 99 atoms, at 0 K and without the entropy of mixing; the gap is HSE06's without spin–orbit coupling, self-consistent on one k-point, plus what a dense mesh adds in the end members, and with degenerate band edges averaged", "program": "The DFT code, and icet 4.0 for the arrangement", "known_error": "In our tests on 150 semiconductors to which it gave 1 to 4 eV, HSE06 missed the measured gap by 0.3 eV on average, and was up to about 1 eV too narrow in ionic ones."}, "notes": ["The distances are means over each shared site's 6 nearest atoms.", "Coordinates of k are in the reciprocal axes of the conventional cell."], "caution": "Some of these results are doubtful; see the notes after them.", "values": {"band_gap_eV": 1.0, "band_gap_with_spin_orbit_eV": 0.93, "gap_type": null, "bowing_at_this_x_eV": null, "end_members_gaps_in_this_structure_eV": {"SnSe2": 1.3, "ZrSe2": 0.96}, "mixing_energy_meV_per_atom": 34.8, "interaction_parameter_eV_per_shared_site": 0.569, "formation_energy_eV_per_atom": -0.682, "density_g_per_cm3": 5.66, "volume_Å3_per_atom": 26.39, "volume_above_vegards_law_percent": 0.9, "mean_nearest_neighbour_distances_Å": {"Sn–Se": 2.71, "Zr–Se": 2.71}}, "structure": {"cell": {"a": 3.824, "c": 6.254}, "sites": [[{"Sn": 0.758, "Zr": 0.242}, "1a", 0, 0, 0], ["Se", "2d", "1/3", "2/3", 0.252]], "relaxed_in": "r²SCAN+rVV10", "starting_structure": "one between the relaxed SnSe2 and ZrSe2, both begun in the structure of SnSe2, which is a measured one from the Crystallography Open Database"}, "ground_state": {"method": "r²SCAN+rVV10", "program": "dft", "energy_above_hull_meV_per_atom": 35}, "notes_on_the_results": {"notes": ["The conduction bottom has only 44% of its weight near k = (0, 0.47, 0.35), unlike an end member's, so the gap counts as neither direct nor indirect. It may be narrower in a larger cell.", "The gap with spin–orbit coupling is HSE06's, less the 0.07 eV that the coupling takes from r²SCAN+rVV10's gap in this cell.", "The bowing has no value, since a band edge is unlike the end members'. Taken as they stand, the gaps would give 1.86 eV.", "That figure is of the gap from Γ to near k = (0, 0.47, 0.35), which is 1.45 eV in SnSe2 and 1.01 in ZrSe2.", "The structure is the supercell's average, in SnSe2's symmetry, and the atoms lie up to 0.16 Å from its sites. A learned potential took the relaxation's first steps, and DFT finished it.", "The formation energy is relative to grey Sn, ω-Zr (lower in r²SCAN+rVV10 than its usual form) and trigonal Se."]}, "run_times": {"this_property": ["r²SCAN+rVV10 single point, 2 runs (3 atoms): 3 s (196 k-points) and 4 s (144 k-points, spin-polarised) on 4 vCPUs.", "r²SCAN+rVV10 relaxation, 2 runs (3 atoms): 6 s (144 k-points, 6 steps) and 9 s (576 k-points, 4 steps) on 4 vCPUs.", "r²SCAN+rVV10 single point with band energies, 3 runs (3 atoms, 320 k-points): from 4 s (bands at 36 k-points) to 5 s (bands at 62 k-points) on 4 vCPUs, summing to 14 s.", "r²SCAN+rVV10+SOC single point with band energies (3 atoms, 196 k-points, bands at 13 k-points): 6 s on 4 vCPUs (Intel Xeon 6975P-C).", "The learned potential PET-MAD, first guess at the structure, which DFT may not use (3 atoms): 11 s on 4 vCPUs (AMD EPYC).", "r²SCAN+rVV10 single point, 6 runs (3 atoms): from 6 s (144 k-points, spin-polarised) to 10 s (264 k-points) on 4 vCPUs, summing to 45 s.", "r²SCAN+rVV10 relaxation, 4 runs (3 atoms): from 5 s (144 k-points, 2 steps) to 13 s (288 k-points, 7 steps) on 4 vCPUs (Intel Xeon), summing to 36 s.", "r²SCAN+rVV10 relaxation (99 atoms, 2×2×2 k-mesh, 6 steps): 4.8 min on 16 vCPUs (Intel Xeon).", "r²SCAN+rVV10 single point with band energies, 5 runs (3 atoms): from 5 s (320 k-points, bands at 12 k-points) to 8 s (320 k-points, bands at 190 k-points) on 4 vCPUs (Intel Xeon), summing to 31 s.", "r²SCAN+rVV10 single point with band energies (99 atoms, 1 k-point, bands at 17 k-points): 5.1 min on 16 vCPUs (Intel Xeon).", "The learned potential PET-MAD, relaxations of the shaken end members, with the choice of their supercell (99 atoms): 61 s on 4 vCPUs (AMD EPYC).", "HSE06 single point with band energies, 4 runs (3 atoms, bands at 7 k-points): from 14 s to 26 s (both of those: 33 k-points) on 16 vCPUs (Intel Xeon), summing to 72 s.", "icet and the learned potential PET-MAD, search for a special quasirandom structure, and its relaxation to start DFT from (99 atoms): 47 s on 4 vCPUs (AMD EPYC).", "r²SCAN+rVV10+SOC single point with band energies, 2 runs (3 atoms, 33 k-points, bands at 7 k-points): 10 to 11 s each on 4 vCPUs (Intel Xeon).", "r²SCAN+rVV10+SOC single point with band energies (99 atoms, 1 k-point, bands at 2 k-points): 5.1 min on 16 vCPUs (Intel Xeon).", "HSE06 single point with unfolded bands (99 atoms, 1 k-point, bands at 7 k-points): 85 min on 32 vCPUs (Intel Xeon).", "Together these used 50 vCPU-hours.", "Of these, the runs added for a random alloy's supercell (methods run: r²SCAN+rVV10, a learned potential, HSE06, r²SCAN+rVV10+SOC) used 50 vCPU-hours.", "A calculation may also rest on runs that weren't added for it.", "Its runs, timed or not, include those on its pure end members."]}}